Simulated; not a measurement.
{"formula": "Ca2CuIn3", "space_group": "Pmm2", "property": "electric field gradients and quadrupole couplings", "method": {"name": "r²SCAN", "program": "dft", "known_error": "In our tests on 74 crystals, 83 quadrupole couplings of various elements lay typically 10% from the measured ones, and within 25% four times in five, though small ones can be far off."}, "notes": ["The gradients are for atoms at rest. Vzz is the tensor's principal value of largest size. A coupling is the size of eQVzz/h, for the isotope's tabulated quadrupole moment Q (Stone, IAEA, INDC(NDS)-0833, 2021). A site's number counts its element's sites in the structure's order.", "Spin–orbit coupling is left out, which can move the gradients at and beside In. In our tests it moved some heavy elements' by next to nothing, and Bi's in Bi₂Se₃ by over half."], "caution": "Some of these results are doubtful; see the notes after them.", "values": {"sites": {"Ca1": {"Vzz_1e21_V_per_m2": 0.19, "asymmetry": 0.92, "isotope": "43Ca", "quadrupole_coupling_size_MHz": 0.192, "highest_NQR_line_MHz": 0.037}, "Ca2": {"Vzz_1e21_V_per_m2": 0.19, "asymmetry": 0.63, "isotope": "43Ca", "quadrupole_coupling_size_MHz": 0.183, "highest_NQR_line_MHz": 0.038}, "Cu": {"Vzz_1e21_V_per_m2": 5.62, "asymmetry": 0.11, "Vzz_axis": "along a", "isotope": "63Cu", "quadrupole_coupling_size_MHz": 29.9, "highest_NQR_line_MHz": 15.0}, "In1": {"Vzz_1e21_V_per_m2": 15.4, "asymmetry": 0.37, "isotope": "115In", "quadrupole_coupling_size_MHz": 287, "highest_NQR_line_MHz": 47.3}, "In2": {"Vzz_1e21_V_per_m2": 16.6, "asymmetry": 0.86, "isotope": "115In", "quadrupole_coupling_size_MHz": 310, "highest_NQR_line_MHz": 48.4}, "In3": {"Vzz_1e21_V_per_m2": 14.3, "asymmetry": 0.04, "isotope": "115In", "quadrupole_coupling_size_MHz": 268, "highest_NQR_line_MHz": 44.6}}}, "structure": {"cell": {"a": 3.714, "b": 4.786, "c": 8.364}, "sites": [["Ca", "1a", 0, 0, 0], ["Ca", "1b", 0, 0.5, 0.4695], ["Cu", "1c", 0.5, 0, 0.3082], ["In", "1c", 0.5, 0, 0.626], ["In", "1d", 0.5, 0.5, 0.1633], ["In", "1d", 0.5, 0.5, 0.817]], "relaxed_in": "r²SCAN", "starting_structure": "a calculated one from the Alexandria database"}, "ground_state": {"method": "r²SCAN", "program": "dft", "energy_above_hull_meV_per_atom": 56, "magnetic_order": "none"}, "notes_on_the_results": {"notes": ["By Löwdin's projections, Cu's d orbitals hold 9.77 electrons, and dxy + dx²−y² − (dxz + dyz)/2 − dz² is −0.05, with z along the axis of Vzz. These counts move charge from anions to cations, so they compare only between sites with like neighbours, and to about 0.03 electron. A positive imbalance makes Vzz more positive, but uneven p orbitals, which aren't counted, often outweigh it.", "At Ca1, Ca2, In1, In2 and In3, a coarser mesh of k-points may change the gradient by up to a quarter, or by 0.04 × 10²¹ V/m² where it is small.", "Where the asymmetry is near 1, Vzz's sign and axis say little.", "The remaining notes are on the crystal's structure and ground state.", "Another structure of this formula, one from the Materials Project in space group Cm, lies 17 meV per atom below the crystal."]}, "run_times": {"this_property": ["r²SCAN single point with electric field gradients, 2 runs (6 atoms): 13 s (2,520 k-points) and 21 s (1,300 k-points) on 16 vCPUs.", "r²SCAN single point (6 atoms, 594 k-points): 59 s on 4 vCPUs (Intel Xeon).", "Together these used 13 vCPU-minutes."]}}